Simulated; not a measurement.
{"material": "Pd₅In₃ on Ge(111)", "family": "metallic compounds on silicon and germanium", "design": {"semiconductor": "Ge", "face": "(111)", "contact": "Pd5In3"}, "name": "Pd₅In₃ on Ge(111)", "semiconductor": "Ge", "semiconductor_face": "(111)", "contact": "Pd5In3", "contact_structure": "relaxed from COD 1539292", "contact_space_group": "Pbam", "spin": "none, so any magnetic order is left out", "terminating_element": null, "segregated_element": null, "method": "Periodic cells of alternating semiconductor and contact, each with two interfaces and its own orientation of the contact, which takes the strain. The learned potential PET-MAD chose each cell's endings and arrangement. Our DFT code then relaxed all but the semiconductor's middle in r²SCAN (PAW, 480 eV). A barrier joins r²SCAN's Fermi level to the bulk's HSE06 band edges through the electrostatic potential in that middle, with spin–orbit coupling in the valence edge. It and the interface energy are means of the cell's two interfaces. The interface energy is against the bulk semiconductor and the strained contact, whose strain energy is the learned potential's, at the chemical potentials given, which are in the middle of any range that is left free, and against the pure element for any added atoms. That with no reservoir has each cell at the potentials that favour it least, of those that the two crystals allow. A relaxation has settled once its forces are under 0.12 eV/Å and the next step promises under 0.03 eV, or once they are under 0.35 eV/Å and two steps have gained under 0.03 eV.", "check_against_measurements": {"summary": "This method failed its comparison with measurements on such contacts. Against published barriers of 12 compound contacts on Si and Ge, half of them sputtered nitrides and most with one reading, it was 0.30 eV off (root mean square). The difference between two contacts was 0.36 eV off, which is worse than the 0.26 eV of predicting none, and had the right sign in only 7 of 18 pairs that differ by 0.2 eV or more. Three of the nitrides, including the worst miss, had an amorphous layer at the interface, which the calculation lacks, but it fails without them too. SiGe and interface energies are unchecked. So these values are this method's, and aren't known to be a real contact's.", "properties": {}}, "known_limit": "In the comparison with measurements, six of the seven contacts on Ge whose electron barriers were calculated under 0.35 eV measure 0.49 to 0.60 eV. So a low calculated electron barrier on Ge, or a high one for holes, is probably not a real contact's.", "notes": ["every interface is clean and at 0 K; the search lets the outer 3 to 4 Å of each crystal mix, which for a reactive metal can take up most or all of the contact, as that may be only 11 Å thick", "the search is short and can miss the lowest arrangement, and the barriers have no image lowering or band bending", "the k-mesh is shifted to leave out the zone's centre, so states at a band's very edge aren't sampled; a negative barrier means that the Fermi level lies in the band, and its size is rough", "VASP supplied the band edges' small steps from the k-mesh to the true extrema, and the spin–orbit shift"], "caution": "Some of these results are doubtful; see the notes after them.", "electron_barrier_eV": 0.59, "hole_barrier_eV": 0.07, "hse06_band_gap_eV": 0.65, "interface_energy_J_per_m2": 0.69, "interface_energy_with_no_reservoir_J_per_m2": 1.08, "values_are": "means over the cells", "cells_without_a_result": 0, "barrier_standard_error_eV": 0.14, "barrier_standard_error_is": "from the 0.14 eV by which such a contact's cells usually scatter", "chemical_potentials_against_the_elements_eV": {"Ge": 0.0, "Pd": -0.47, "In": -0.78}, "cells": [{"contact_face": "(010)", "contact_strains_percent": [3.9, -2.1], "area_angstrom2": 97.6, "formula": "Ge104In24Pd50", "electron_barrier_eV": 0.59, "hole_barrier_eV": 0.07, "interface_energy_J_per_m2": 0.69, "rough_electron_barriers_at_the_semiconductors_upper_and_lower_faces_from_the_field_in_its_middle_eV": [0.64, 0.53], "depth_of_the_deepest_atom_whose_bonding_differs_from_the_bulks_angstrom": 4.0, "k_mesh": [4, 2, 1], "largest_force_eV_per_angstrom": 0.072, "relaxation_settled": true, "thickest_mixed_layer_angstrom": 2.3, "contact_atoms": 74, "contact_atoms_over_3.6_angstrom_from_the_semiconductors": 29, "structure_from_the_learned_potential": {"lattice_angstrom": [[0.0, 6.951, 0.0], [-14.047, -3.476, 0.0], [3.451, 1.815, 36.69]], "species": ["In", "In", "In", "In", "Pd", "Pd", "Pd", "Pd", "Pd", "Pd", "Pd", "Pd", "In", "In", "In", "In", "Ge", "Ge", "Ge", "Ge", "Pd", "Ge", "Ge", "Pd", "Pd", "Pd", "Pd", "Pd", "Pd", "Pd", "Pd", "Ge", "Ge", "Ge", "Ge", "Ge", "Ge", "Ge", "Ge", "Ge", "Ge", "Ge", "Ge", "Ge", "Ge", "Ge", "Ge", "Ge", "Ge", "Ge", "Ge", "Ge", "Ge", "Ge", "Ge", "Ge", "Ge", "Ge", "Ge", "Ge", "Ge", "Ge", "Ge", "Ge", "Ge", "Ge", "Ge", "Ge", "Ge", "Ge", "Ge", "Ge", "Ge", "Ge", "Ge", "Ge", "Ge", "Ge", "Ge", "Ge", "Ge", "Ge", "Ge", "Ge", "Ge", "Ge", "Ge", "Ge", "Ge", "Ge", "Ge", "Ge", "Ge", "Ge", "Ge", "Ge", "Ge", "Ge", "Ge", "Ge", "Ge", "Ge", "Ge", "Ge", "Ge", "Ge", "Ge", "Ge", "Ge", "Ge", "Ge", "Ge", "Ge", "Ge", "Ge", "Ge", "Ge", "Ge", "Ge", "Ge", "Ge", "Ge", "Ge", "Pd", "Pd", "Ge", "Pd", "Ge", "Ge", "Ge", "Pd", "Pd", "Pd", "Ge", "Pd", "Ge", "Pd", "Pd", "In", "Pd", "In", "In", "Pd", "In", "Pd", "Pd", "Pd", "Pd", "In", "Pd", "In", "Pd", "In", "In", "Pd", "Pd", "Pd", "Pd", "In", "In", "In", "In", "Pd", "Pd", "Pd", "Pd", "Pd", "Pd", "Pd", "Pd", "In", "In", "In", "In", "Pd", "Pd", "Pd", "Pd"], "cartesian_positions_angstrom": [[-7.713, -0.703, -16.618], [-4.22, 1.978, -16.592], [-11.28, 3.662, -16.749], [-0.772, 4.554, -16.579], [-13.066, -1.093, -16.374], [-9.495, 1.513, -16.431], [-2.478, -0.194, -16.353], [-5.958, 4.13, -16.144], [-10.203, -1.184, -15.309], [-6.804, 1.522, -15.148], [-3.188, 4.131, -15.103], [-13.624, 3.136, -15.183], [-11.893, 1.024, -15.036], [-1.322, 2.006, -14.917], [-4.781, -0.545, -14.812], [-8.514, 3.656, -14.822], [-12.291, -1.924, -14.143], [-5.122, 2.92, -13.972], [-9.062, 0.758, -14.034], [-1.791, 6.294, -13.967], [-7.288, -1.04, -13.946], [-1.879, 4.014, -12.914], [-13.346, 1.958, -12.675], [-10.845, 1.755, -12.493], [-5.618, 0.854, -12.441], [-4.761, 4.863, -12.411], [-13.834, -0.676, -12.434], [-2.35, 1.127, -12.296], [-8.03, 2.266, -12.303], [-9.647, -0.989, -12.272], [-11.941, -2.608, -11.853], [-7.285, 4.694, -11.833], [-0.258, 0.436, -11.239], [-11.721, -0.181, -11.17], [-9.749, 3.586, -11.123], [-3.934, -0.191, -11.041], [-7.71, 0.088, -11.03], [-3.069, 3.161, -10.954], [-5.662, 2.875, -10.943], [-0.029, 0.056, -8.746], [-12.016, 0.016, -8.697], [-2.071, 3.492, -8.679], [-9.991, 3.484, -8.653], [-3.996, -0.016, -8.585], [-7.986, 0.005, -8.578], [-6.007, 3.43, -8.548], [-14.055, 1.192, -7.892], [-12.035, -2.31, -7.837], [-10.02, 1.169, -7.804], [-8.016, 4.63, -7.783], [-2.004, 1.182, -7.786], [-4.016, 4.636, -7.746], [-5.993, 1.132, -7.736], [-8.027, 4.634, -5.325], [-4.013, 4.634, -5.325], [-6.02, 1.158, -5.325], [0.0, 4.634, -5.325], [-2.007, 1.158, -5.325], [-10.033, 1.158, -5.325], [-12.04, -2.317, -5.325], [-6.02, -1.158, -4.506], [-2.007, 5.793, -4.506], [-4.013, 2.317, -4.506], [-12.04, 2.317, -4.506], [0.0, 2.317, -4.506], [-8.027, 2.317, -4.506], [-10.033, -1.158, -4.506], [-6.02, -1.158, -2.048], [-2.007, 5.793, -2.048], [-4.013, 2.317, -2.048], [-12.04, 2.317, -2.048], [0.0, 2.317, -2.048], [-8.027, 2.317, -2.048], [-10.033, -1.158, -2.048], [-4.013, 0.0, -1.229], [0.0, 6.951, -1.229], [-2.007, 3.476, -1.229], [-10.033, 3.476, -1.229], [-12.04, 0.0, -1.229], [-6.02, 3.476, -1.229], [-8.027, 0.0, -1.229], [-4.013, 0.0, 1.229], [0.0, 6.951, 1.229], [-2.007, 3.476, 1.229], [-10.033, 3.476, 1.229], [-12.04, 0.0, 1.229], [-6.02, 3.476, 1.229], [-8.027, 0.0, 1.229], [-2.007, 1.158, 2.048], [-12.04, -2.317, 2.048], [0.0, 4.634, 2.048], [-8.027, 4.634, 2.048], [-10.033, 1.158, 2.048], [-4.013, 4.634, 2.048], [-6.02, 1.158, 2.048], [-2.007, 1.158, 4.506], [-12.04, -2.317, 4.506], [0.0, 4.634, 4.506], [-8.027, 4.634, 4.506], [-10.033, 1.158, 4.506], [-4.013, 4.634, 4.506], [-6.02, 1.158, 4.506], [0.0, 2.317, 5.325], [-10.033, -1.158, 5.325], [-12.04, 2.317, 5.325], [-6.02, -1.158, 5.325], [-8.027, 2.317, 5.325], [-2.007, 5.793, 5.325], [-4.013, 2.317, 5.325], [-14.01, -1.169, 7.754], [-2.026, 5.831, 7.766], [-4.057, 2.316, 7.779], [-10.013, -1.112, 7.771], [-12.077, 2.342, 7.873], [-8.028, 2.293, 7.832], [-6.116, -1.163, 7.873], [-2.001, 3.47, 8.403], [-10.022, 3.518, 8.564], [-12.03, -0.016, 8.643], [-0.073, 0.041, 8.706], [-4.048, 0.002, 8.663], [-6.002, 3.45, 8.78], [-8.121, 0.053, 8.903], [-6.26, -0.515, 10.654], [-7.568, 2.24, 10.566], [-1.911, 3.136, 10.789], [-9.759, 4.144, 10.887], [-11.527, -0.833, 10.948], [-3.819, 5.687, 10.86], [-0.607, 0.499, 11.139], [-5.171, 3.662, 11.161], [-9.103, -0.036, 11.369], [-3.42, 1.152, 11.356], [-7.437, 4.539, 11.665], [-13.863, -0.672, 12.048], [-10.41, 2.052, 12.02], [-1.783, 5.334, 12.116], [-12.238, -3.014, 12.034], [-6.018, 1.232, 12.637], [-11.424, 0.127, 13.291], [-13.448, 1.901, 13.261], [-3.195, 3.164, 13.275], [-4.559, 5.674, 13.226], [-9.823, -2.031, 13.505], [-8.326, 2.669, 13.369], [-1.492, 0.958, 13.523], [-7.268, -0.986, 13.738], [-11.11, 2.748, 14.576], [-13.028, -1.943, 14.51], [-4.216, 1.142, 14.715], [-6.022, 3.656, 14.578], [-0.86, 3.61, 14.679], [-9.26, 0.537, 14.916], [-2.445, 5.848, 14.902], [-3.714, 3.786, 15.994], [-14.077, 2.94, 15.874], [-6.903, 1.391, 15.687], [-10.809, -1.458, 15.944], [-5.451, -0.836, 16.219], [-1.922, 1.672, 16.312], [-8.913, 3.416, 16.221], [-12.448, 0.792, 16.201], [-6.363, 3.732, 17.387], [-2.882, -0.641, 17.569], [-9.934, 1.074, 17.476], [-13.397, -1.539, 17.383], [-4.605, 1.557, 17.483], [-1.102, 4.144, 17.43], [-8.116, -1.031, 17.177], [-11.66, 3.226, 17.43], [-3.665, 3.921, 18.728], [-14.24, 3.018, 18.648], [-7.214, 1.28, 18.491], [-10.717, -1.352, 18.639], [-5.443, -0.982, 18.974], [-1.858, 1.622, 19.063], [-8.968, 3.328, 18.952], [-12.438, 0.73, 18.983]]}, "structure_relaxed_in_r2scan": {"lattice_angstrom": [[0.0, 6.951, 0.0], [-14.047, -3.476, 0.0], [3.433, 1.798, 36.651]], "species": ["In", "In", "In", "In", "Pd", "Pd", "Pd", "Pd", "Pd", "Pd", "Pd", "Pd", "In", "In", "In", "In", "Ge", "Ge", "Ge", "Ge", "Pd", "Ge", "Ge", "Pd", "Pd", "Pd", "Pd", "Pd", "Pd", "Pd", "Pd", "Ge", "Ge", "Ge", "Ge", "Ge", "Ge", "Ge", "Ge", "Ge", "Ge", "Ge", "Ge", "Ge", "Ge", "Ge", "Ge", "Ge", "Ge", "Ge", "Ge", "Ge", "Ge", "Ge", "Ge", "Ge", "Ge", "Ge", "Ge", "Ge", "Ge", "Ge", "Ge", "Ge", "Ge", "Ge", "Ge", "Ge", "Ge", "Ge", "Ge", "Ge", "Ge", "Ge", "Ge", "Ge", "Ge", "Ge", "Ge", "Ge", "Ge", "Ge", "Ge", "Ge", "Ge", "Ge", "Ge", "Ge", "Ge", "Ge", "Ge", "Ge", "Ge", "Ge", "Ge", "Ge", "Ge", "Ge", "Ge", "Ge", "Ge", "Ge", "Ge", "Ge", "Ge", "Ge", "Ge", "Ge", "Ge", "Ge", "Ge", "Ge", "Ge", "Ge", "Ge", "Ge", "Ge", "Ge", "Ge", "Ge", "Ge", "Ge", "Ge", "Pd", "Pd", "Ge", "Pd", "Ge", "Ge", "Ge", "Pd", "Pd", "Pd", "Ge", "Pd", "Ge", "Pd", "Pd", "In", "Pd", "In", "In", "Pd", "In", "Pd", "Pd", "Pd", "Pd", "In", "Pd", "In", "Pd", "In", "In", "Pd", "Pd", "Pd", "Pd", "In", "In", "In", "In", "Pd", "Pd", "Pd", "Pd", "Pd", "Pd", "Pd", "Pd", "In", "In", "In", "In", "Pd", "Pd", "Pd", "Pd"], "cartesian_positions_angstrom": [[-7.679, -0.679, -16.596], [-4.22, 1.986, -16.551], [-11.268, 3.664, -16.752], [-0.773, 4.542, -16.553], [-13.08, -1.104, -16.347], [-9.479, 1.516, -16.4], [-2.491, -0.195, -16.34], [-5.946, 4.126, -16.179], [-10.177, -1.177, -15.328], [-6.811, 1.546, -15.098], [-3.202, 4.161, -15.072], [-13.633, 3.158, -15.203], [-11.897, 1.032, -15.01], [-1.36, 2.009, -14.899], [-4.828, -0.548, -14.803], [-8.485, 3.676, -14.822], [-12.259, -1.919, -14.141], [-5.065, 2.901, -13.926], [-9.085, 0.796, -14.0], [-1.781, 6.255, -13.966], [-7.335, -1.014, -13.927], [-1.911, 3.992, -12.854], [-13.354, 1.949, -12.675], [-10.871, 1.773, -12.46], [-5.653, 0.853, -12.428], [-4.758, 4.882, -12.381], [-13.844, -0.697, -12.467], [-2.332, 1.129, -12.307], [-8.017, 2.294, -12.247], [-9.694, -0.992, -12.257], [-11.984, -2.622, -11.84], [-7.304, 4.695, -11.818], [-0.291, 0.376, -11.209], [-11.769, -0.161, -11.165], [-9.77, 3.61, -11.106], [-3.94, -0.129, -11.013], [-7.767, 0.089, -11.02], [-3.03, 3.129, -10.87], [-5.542, 2.876, -10.936], [-0.02, 0.06, -8.716], [-12.027, 0.019, -8.688], [-2.051, 3.499, -8.628], [-10.0, 3.48, -8.647], [-3.997, -0.005, -8.562], [-8.007, -0.004, -8.566], [-6.02, 3.433, -8.558], [-14.05, 1.193, -7.876], [-12.034, -2.309, -7.838], [-10.033, 1.165, -7.807], [-8.024, 4.616, -7.786], [-1.998, 1.179, -7.776], [-4.025, 4.625, -7.751], [-6.007, 1.132, -7.743], [-8.027, 4.634, -5.325], [-4.013, 4.634, -5.325], [-6.02, 1.158, -5.325], [0.0, 4.634, -5.325], [-2.007, 1.158, -5.325], [-10.033, 1.158, -5.325], [-12.04, -2.317, -5.325], [-6.02, -1.158, -4.506], [-2.007, 5.793, -4.506], [-4.013, 2.317, -4.506], [-12.04, 2.317, -4.506], [0.0, 2.317, -4.506], [-8.027, 2.317, -4.506], [-10.033, -1.158, -4.506], [-6.02, -1.158, -2.048], [-2.007, 5.793, -2.048], [-4.013, 2.317, -2.048], [-12.04, 2.317, -2.048], [0.0, 2.317, -2.048], [-8.027, 2.317, -2.048], [-10.033, -1.158, -2.048], [-4.013, 0.0, -1.229], [0.0, 6.951, -1.229], [-2.007, 3.476, -1.229], [-10.033, 3.476, -1.229], [-12.04, 0.0, -1.229], [-6.02, 3.476, -1.229], [-8.027, 0.0, -1.229], [-4.013, 0.0, 1.229], [0.0, 6.951, 1.229], [-2.007, 3.476, 1.229], [-10.033, 3.476, 1.229], [-12.04, 0.0, 1.229], [-6.02, 3.476, 1.229], [-8.027, 0.0, 1.229], [-2.007, 1.158, 2.048], [-12.04, -2.317, 2.048], [0.0, 4.634, 2.048], [-8.027, 4.634, 2.048], [-10.033, 1.158, 2.048], [-4.013, 4.634, 2.048], [-6.02, 1.158, 2.048], [-2.007, 1.158, 4.506], [-12.04, -2.317, 4.506], [0.0, 4.634, 4.506], [-8.027, 4.634, 4.506], [-10.033, 1.158, 4.506], [-4.013, 4.634, 4.506], [-6.02, 1.158, 4.506], [0.0, 2.317, 5.325], [-10.033, -1.158, 5.325], [-12.04, 2.317, 5.325], [-6.02, -1.158, 5.325], [-8.027, 2.317, 5.325], [-2.007, 5.793, 5.325], [-4.013, 2.317, 5.325], [-14.0, -1.195, 7.755], [-1.998, 5.809, 7.758], [-4.041, 2.303, 7.777], [-10.006, -1.132, 7.772], [-12.065, 2.328, 7.882], [-8.015, 2.292, 7.829], [-6.109, -1.182, 7.856], [-1.986, 3.444, 8.386], [-10.013, 3.496, 8.56], [-12.022, -0.041, 8.628], [-0.063, 0.019, 8.704], [-4.029, -0.028, 8.595], [-5.979, 3.439, 8.774], [-8.104, 0.042, 8.875], [-6.314, -0.499, 10.652], [-7.538, 2.263, 10.577], [-1.891, 3.16, 10.783], [-9.734, 4.11, 10.902], [-11.502, -0.839, 10.943], [-3.862, 5.791, 10.852], [-0.577, 0.477, 11.124], [-5.159, 3.719, 11.182], [-9.105, -0.033, 11.392], [-3.401, 1.218, 11.393], [-7.439, 4.57, 11.695], [-13.869, -0.66, 12.036], [-10.462, 2.043, 11.98], [-1.82, 5.338, 12.104], [-12.239, -2.996, 12.036], [-6.002, 1.246, 12.62], [-11.433, 0.128, 13.311], [-13.462, 1.91, 13.22], [-3.225, 3.199, 13.274], [-4.574, 5.703, 13.247], [-9.804, -2.014, 13.504], [-8.346, 2.649, 13.329], [-1.519, 0.97, 13.543], [-7.27, -0.942, 13.79], [-11.111, 2.776, 14.558], [-13.03, -1.921, 14.494], [-4.214, 1.162, 14.722], [-6.073, 3.67, 14.584], [-0.875, 3.63, 14.662], [-9.285, 0.565, 14.909], [-2.446, 5.848, 14.895], [-3.748, 3.804, 15.979], [-14.064, 2.947, 15.826], [-6.902, 1.384, 15.657], [-10.812, -1.452, 15.951], [-5.444, -0.828, 16.213], [-1.932, 1.692, 16.288], [-8.927, 3.411, 16.217], [-12.448, 0.811, 16.162], [-6.366, 3.724, 17.383], [-2.881, -0.639, 17.538], [-9.932, 1.057, 17.478], [-13.407, -1.544, 17.336], [-4.605, 1.565, 17.477], [-1.094, 4.143, 17.426], [-8.1, -1.032, 17.12], [-11.666, 3.216, 17.424], [-3.666, 3.922, 18.723], [-14.238, 3.008, 18.616], [-7.223, 1.27, 18.465], [-10.728, -1.363, 18.639], [-5.439, -0.976, 18.977], [-1.845, 1.606, 19.031], [-8.979, 3.306, 18.951], [-12.467, 0.716, 18.944]]}}], "notes_on_the_results": {"notes": ["at hole barriers under 0.02 eV the Fermi level is inside r²SCAN's own valence band, whose holes may hold the barrier up", "in its cell the two crystals have mixed, so the interface isn't abrupt: the barrier there is that of the mixed layer found, and not of the contact's own crystal and face, and the interface energy includes the heat of that reaction, as far as this thin cell and short search let it go", "the search could add or remove atoms at the chemical potentials given, as if from a reservoir, and the interface energy includes what that gained; had the two crystals been their only source, with pure elements left over, the same cells would give 1.08 J/m², or less if those elements reacted in turn"]}, "run_times": ["structure search with the learned potential PET-MAD (178 atoms): 1,101 s on 16 vCPUs (AMD EPYC).", "r²SCAN relaxation in our DFT code (178 atoms): 312 s on 16 vCPUs (Intel Xeon).", "r²SCAN single point in our DFT code (178 atoms): 382 s on 60 vCPUs (AMD EPYC)."]}